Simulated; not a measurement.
{"formula": "Ca2ZrSi4O12", "space_group": "P2_1/m", "property": "Seebeck coefficient against doping and temperature", "of": {"carriers": "holes"}, "method": {"name": "Boltzmann equation at a constant relaxation time, on r²SCAN's bands with spin–orbit coupling", "program": "The DFT code and BoltzTraP2 26.3.1", "known_error": "In our only tests with gaps over 1 eV in r²SCAN, on three oxides and TiCoSb, whose gaps reach 2.2 eV, it fell short of all 14 measured coefficients, typically by a third. Our checks add no k-points between the lines that a note describes, so a value can occasionally be off by several times what they show, above all where many bands cross near an edge, as in a supercell."}, "notes": ["Each mass is that of one parabolic band with as many holes and the same conductivity or Seebeck coefficient.", "The values without an axis are for grains of all orientations side by side. In so low a symmetry the axes are the conductivity's principal ones, which are found anew at each doping and temperature.", "While one sign of carrier conducts, the coefficient depends on how the relaxation time changes with energy, and not on its length. The second set of values has scattering in proportion to the density of states, which in doped crystals missed measurements by more, nearly always falling short, and sometimes had the wrong sign.", "Doping only moves the Fermi level in the static crystal's bands, which is crude at 10²¹ per cm³. Phonon drag and polarons are left out, and whether the crystal can be so doped or so heated isn't calculated.", "The remaining notes are on the crystal's structure and ground state.", "The gap in r²SCAN is typically 20 to 30% too narrow, by our tests."], "caution": "Some of these results are doubtful; see the notes after them.", "structure": {"cell": {"a": 5.329, "b": 13.697, "c": 7.416, "beta": 109.05}, "sites": [["Ca", "2a", 0, 0, 0], ["Ca", "2e", 0.1673, 0.25, 0.3132], ["Zr", "2c", 0, 0, 0.5], ["Si", "4f", 0.4315, 0.6401, 0.8846], ["Si", "4f", 0.4338, 0.6381, 0.3199], ["O", "2e", 0.6301, 0.25, 0.6309], ["O", "2e", 0.6943, 0.25, 0.1917], ["O", "4f", 0.209, 0.5667, 0.3437], ["O", "4f", 0.2147, 0.5636, 0.7586], ["O", "4f", 0.2655, 0.1193, 0.5448], ["O", "4f", 0.2744, 0.1327, 0.1201], ["O", "4f", 0.402, 0.6266, 0.0952]], "relaxed_in": "r²SCAN", "starting_structure": "a calculated one from the Materials Project"}, "values": {"net_doping_per_cm3": [1e+18, 1e+19, 1e+20, 1e+21], "seebeck_coefficient_microvolt_per_K": {"300 K": [695, 497, 300, 112], "600 K": [763, 565, 367, 172], "900 K": [805, 607, 408, 212]}, "seebeck_coefficient_with_scattering_by_density_of_states_microvolt_per_K": {"300 K": [651, 452, 257, 73], "600 K": [724, 526, 328, 134], "900 K": [772, 573, 375, 180]}, "seebeck_coefficient_by_axis_microvolt_per_K": {"best conducting": {"300 K": [695, 497, 300, 113], "600 K": [763, 564, 366, 172], "900 K": [802, 603, 405, 208]}, "second": {"300 K": [710, 512, 313, 111], "600 K": [759, 561, 362, 162], "900 K": [795, 597, 398, 200]}, "third": {"300 K": [null, null, null, null], "600 K": [null, null, null, null], "900 K": [null, null, null, null]}}, "conductivity_over_relaxation_time_1e18_per_ohm_m_s": {"300 K": [0.006, 0.06, 0.59, 5.1], "600 K": [0.004, 0.04, 0.39, 3.4], "900 K": [0.0029, 0.029, 0.28, 2.6]}, "conductivity_over_relaxation_time_by_axis_1e18_per_ohm_m_s": {"best conducting": {"300 K": [0.012, 0.12, 1.2, 10], "600 K": [0.0079, 0.079, 0.78, 6.8], "900 K": [0.0056, 0.056, 0.55, 5.0]}, "second": {"300 K": [0.0039, 0.039, 0.39, 3.6], "600 K": [0.0027, 0.027, 0.27, 2.3], "900 K": [0.0019, 0.019, 0.19, 1.6]}, "third": {"300 K": [null, null, null, null], "600 K": [null, null, null, null], "900 K": [null, null, null, null]}}, "fermi_level_below_the_valence_band_top_eV": {"300 K": [-0.15, -0.09, -0.03, 0.05], "600 K": [-0.36, -0.24, -0.12, 0.01], "900 K": [-0.59, -0.41, -0.23, -0.04]}, "conductivity_mass_in_electron_masses": {"300 K": [4.7, 4.7, 4.8, 5.5], "600 K": [7.0, 7.1, 7.1, 8.2], "900 K": [9.8, 9.9, 10, 11]}, "seebeck_mass_in_electron_masses": {"300 K": [4.8, 4.8, 4.7, 4.1], "600 K": [4.0, 4.0, 4.0, 3.8], "900 K": [3.7, 3.7, 3.7, 3.6]}, "highest_power_factor_over_relaxation_time_1e10_W_per_m_K2_s": {"300 K": 7.7, "600 K": 10, "900 K": 12}, "doping_at_that_power_factor_per_cm3": {"300 K": 4e+20, "600 K": 8e+20, "900 K": 1e+21}, "seebeck_coefficient_at_that_power_factor_microvolt_per_K": {"300 K": 176, "600 K": 188, "900 K": 212}, "gap_of_these_bands_eV": 5.61}, "ground_state": {"method": "r²SCAN", "program": "dft", "energy_above_hull_meV_per_atom": 12, "magnetic_order": "none"}, "notes_on_the_results": {"notes": ["The bands have a gap of 5.61 eV, against a gap of 5.62 eV without spin–orbit coupling.", "The sums count the calculated bands' states within 1.2 eV of the band edges, with BoltzTraP2's limit on the Fermi function's argument (fd._FD_XMAX) set to 60. For the second set, our script finds the mean squared velocity at each energy in bins of 0.005 meV, on up to eight randomly shifted k-meshes.", "BoltzTraP2 interpolated the bands from 405 k-points that symmetry leaves distinct, and misses further points near the edges by about 2 meV. The crystal's lattice planes lie up to 13.7 Å apart, so each k-point near a band edge was put on a line of 16 across the zone, at right angles to those planes. As a check, the sums were repeated with lines of half as many, and with a Fourier series that is smoother from one line to the next, each time with other random shifts. That changes the given tables of Seebeck coefficients and conductivities by 2% or less, with a coefficient's size taken as at least 86 μV/K and at most 500. Any that it changes by over 5%, or doesn't give, is null, as is an axis's coefficient wherever its conductivity is. So is any mass or power factor that rests on one, or itself changes by over 10%, or whose best doping isn't settled.", "The highest power factor is sought among the dopings of 10¹⁷ to 10²¹ per cm³ that give the coefficient the carriers' own sign, and leave the Fermi level within 0.5 eV of the gap. At 900 K it is still rising at one of those limits."]}, "run_times": {"this_property": ["r²SCAN+SOC single point with band energies, 3 runs (38 atoms, 20 k-points): from 29 s (bands at 5 k-points) to 2.0 min (bands at 87 k-points) on 16 vCPUs (AMD EPYC), summing to 3.5 min.", "r²SCAN+SOC single point with band energies, 2 runs (38 atoms, 20 k-points): 7.5 min (bands at 163 k-points) and 9.4 min (bands at 164 k-points) on 16 vCPUs (Intel Xeon).", "BoltzTraP2, band interpolation and Boltzmann transport, 3 runs (38 atoms, 28 bands): from 21 s (223 irreducible k-points) to 25 s (405 irreducible k-points) on 4 vCPUs (AMD EPYC), summing to 70 s.", "Together these used 5.5 vCPU-hours."]}}